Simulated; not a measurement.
{"material": "I4/mmm TiGa₃(001) on Fm-3m Ir₂P(100)", "family": "joints between two conductors", "design": {"substrate": "Ir2P", "film": "TiGa3", "fit": 1}, "method": "One abrupt interface between two stoichiometric slabs in vacuum, at 0 K, with the film strained to the substrate. Indices are on the axes of each space group's standard setting. Each crystal was relaxed beforehand in r²SCAN+rVV10 in VASP. The learned potential PET-MAD ranked its faces and endings, and with D3 chose the arrangement, and but for magnetic metals and some other magnets set the film's thinning and inner displacements and each slab's far face, which DFT holds as they are. r²SCAN+rVV10 in our DFT code (PAW, 480 eV, dipole correction) relaxed up to 6 Å on each side of the interface, and the same atoms of each slab alone, for up to three pairs of endings. The values are those of the pair with the highest work of separation less the cost of its two cuts, which is the potential's less what the bare slabs gain in DFT.", "check_against_measurements": {"summary": "The works were compared with published values for 30 pairs. The 6 pairs of solid elements, whose values rest on estimated surface energies, were 0.27 J/m² off (root mean square), but the 24 of a metal on a carbide, nitride or boride, mostly measured as liquid drops and then raised by 28% (the median by which the solid metals' calculated surface energies exceed their liquids' measured surface tensions), were 1.3 J/m² too high on average, and their differences hardly beat predicting none (1.15 against 1.26 J/m²). The work functions of 41 faces, nearly all of elements, were 0.31 eV off, and 0.11 eV too low on average. Works between other compounds, and the distance, are unchecked. About a fifth of the library was added after this comparison: most of its magnets, ordered alloys and semimetals, every crystal of over 24 atoms, and those with Pr, Nd or a noble gas.", "properties": {"work of separation": {"bar": "missed, with an error in a change of 1.18 J/m², against a bar of 0.45 and 1.44 for predicting no change", "least_change_taken_as_resolved": "1.45 J/m²"}, "contact potential": {"bar": "missed, with an error in a change of 0.41 eV, against a bar of 0.30 and 0.82 for predicting no change", "least_change_taken_as_resolved": "0.45 eV"}}}, "warnings": ["Nothing tests how far the two crystals would react in time, or whether this interface could be grown. Other faces, endings or oxygen contents can give very different values."], "substrate": {"formula": "Ir2P", "space_group": "Fm-3m", "lattice_lengths_A": [5.531, 5.531, 5.531], "face": "(100)", "cells_in_the_ending": 1, "outer_planes_before_relaxing": "Ir₂, P at 1.4 Å, Ir₂ at 2.8 Å", "on_the_relaxed_bare_face": "each element's outermost atom lies at a depth of 0.0 Å for Ir and 1.3 Å for P", "bare_work_function_eV": 5.14}, "film": {"formula": "TiGa3", "space_group": "I4/mmm", "lattice_lengths_A": [3.751, 3.751, 8.709], "face": "(001)", "cells_in_the_ending": 1, "outer_planes_before_relaxing": "TiGa, Ga₂ at 2.2 Å", "on_the_relaxed_bare_face": "each element's outermost atom lies at a depth of 0.0 Å for Ga and 0.3 Å for Ti", "note": "The lattice lengths are the unstrained crystal's, and the bare levels the strained film's.", "bare_work_function_eV": 4.17}, "fit": "1 cell of TiGa₃(001) on 1 of Ir₂P(100), with [010] along [011], in 15.3 Å² and 27 atoms; the film is strained by +4.3% and +4.3% in the plane and −2.5% along its normal", "values": {"work_of_separation_J_per_m2": 6.19, "shortest_distance_across_A": 2.61, "contact_potential_eV": -0.97}, "standard_errors": {}, "definitions": {"work_of_separation_J_per_m2": "The energy to part the interface into two relaxed slabs, with the film still strained.", "shortest_distance_across_A": "The shortest distance between an atom of the substrate and one of the film.", "contact_potential_eV": "The film's work function less the substrate's, on the bare faces that join."}, "search": ["the learned potential PET-MAD, with D3's dispersion, relaxed 32 placings of 4 pairs of endings, and has a work of separation of 6.59 J/m² for this one", "Ir₂P ends, before relaxing and in one cell of its face, in Ir₂, P at 1.4 Å, Ir₂ at 2.8 Å", "TiGa₃ ends, before relaxing and in one cell of its face, in TiGa, Ga₂ at 2.2 Å"], "other_endings": ["in the same DFT with TiGa₃ ending in Ga₂, TiGa at 2.2 Å, which ranks 0.90 J/m² behind: contact potential −0.65 eV and work of separation 5.31 J/m², with a bare work function of 4.50 eV for TiGa₃ and Ga–Ir nearest across (its joined cell's furthest atom, of Ir, moved 0.16 Å)"], "bonding": "shortest distance across 2.61 Å (Ti–Ir, the film's atom first); contacts within 1.17 times their covalent radii and 0.7 Å of both atoms' shortest: Ti–Ir 26.2 per nm² at 2.61 Å, Ga–Ir 26.2 per nm² at 2.65 Å", "structure": {"cell_A": [[3.911, 0.0, 0.0], [0.0, 3.911, 0.0], [0.0, 0.0, 38.4]], "symbols": "P Ir Ir P Ir Ir P Ir Ir P Ir Ir P Ir Ir Ga Ga Ti Ga Ga Ga Ti Ga Ga Ga Ti Ga", "substrate_atoms": 15, "positions_from_the_learned_potential_A": [[1.96, 1.95, 6.87], [0.0, 1.95, 8.12], [1.96, 3.91, 8.12], [0.0, 3.91, 9.5], [1.96, 3.91, 10.88], [0.0, 1.96, 10.88], [1.96, 1.96, 12.25], [-0.0, 1.96, 13.63], [1.96, 3.91, 13.63], [3.91, 0.0, 15.0], [1.95, 3.91, 16.38], [3.91, 1.96, 16.38], [1.95, 1.95, 17.76], [3.91, 1.95, 19.16], [1.95, 3.91, 19.16], [0.01, 1.96, 31.53], [1.96, 0.01, 31.53], [0.0, 3.91, 29.41], [1.96, 1.96, 29.45], [1.95, 0.0, 27.34], [3.91, 1.96, 27.34], [1.95, 1.95, 25.23], [0.0, 3.91, 25.23], [0.0, 1.95, 23.11], [1.95, 3.9, 23.11], [3.91, 3.91, 20.9], [1.95, 1.95, 20.97]], "relaxed_positions_A": [[1.96, 1.95, 6.87], [0.0, 1.95, 8.12], [1.96, 3.91, 8.12], [0.0, 3.91, 9.5], [1.96, 3.91, 10.88], [0.0, 1.96, 10.88], [1.96, 1.96, 12.25], [0.0, 1.96, 13.63], [1.96, 3.91, 13.63], [3.91, -0.0, 15.0], [1.95, 3.91, 16.39], [3.91, 1.95, 16.39], [1.95, 1.95, 17.72], [3.91, 1.95, 19.18], [1.95, 3.91, 19.18], [0.01, 1.96, 31.66], [1.96, 0.0, 31.66], [0.0, 3.91, 29.54], [1.96, 1.95, 29.58], [1.95, -0.0, 27.47], [3.91, 1.95, 27.47], [1.95, 1.95, 25.31], [-0.0, 3.91, 25.34], [-0.0, 1.95, 23.15], [1.96, 3.91, 23.15], [3.91, 3.91, 20.91], [1.95, 1.95, 20.97]], "largest_force_eV_per_A": 0.009}, "run_times": ["structure search with the learned potential PET-MAD and D3 (27 atoms): 66 s on 16 vCPUs (Intel Xeon).", "r²SCAN+rVV10 relaxation of a slab in our DFT code, 5 runs (12 to 27 atoms): 25 to 113 s each on 16 vCPUs (Intel Xeon).", "r²SCAN+rVV10 single point of a slab in our DFT code, 5 runs (12 to 27 atoms): 9 to 83 s each on 16 vCPUs (AMD EPYC, Intel Xeon)."]}